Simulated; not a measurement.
{"formula": "KMn5Cl12", "space_group": "P2_1/m", "property": "band gap", "method": {"name": "HSE06, without phonons or spin–orbit coupling", "program": "dft", "known_error": "We have no test on such magnets, and in our tests on 44 magnetic insulators of 3d metals HSE06 missed the measured gap by 0.7 eV on average."}, "notes": ["The least direct gap is taken within one spin.", "HSE06 can hold up moments and open a false gap in a compound that is really a metal, as many with one d electron or a mixed valence are.", "Coordinates of k are in the reciprocal axes of the conventional cell.", "The remaining notes are on the crystal's structure and ground state.", "r²SCAN+U+rVV10 can choose the wrong magnetic order, or give one to a crystal that really has none."], "caution": "The crystal's structure or ground state is in some doubt; see the notes after the results.", "structure": {"cell": {"a": 6.459, "b": 11.354, "c": 11.949, "beta": 100.04}, "sites": [["K", "2e", 0.2077, 0.25, 0.412], ["Mn", "2e", 0.7436, 0.25, 0.0001], ["Mn", "4f", 0.2486, 0.0833, 0.9986], ["Mn", "4f", 0.2534, 0.5838, 0.5128], ["Cl", "2e", 0.1189, 0.25, 0.1188], ["Cl", "2e", 0.3727, 0.25, 0.8823], ["Cl", "2e", 0.6195, 0.25, 0.3518], ["Cl", "2e", 0.9206, 0.25, 0.5971], ["Cl", "4f", 0.0136, 0.5299, 0.6356], ["Cl", "4f", 0.1233, 0.5848, 0.1145], ["Cl", "4f", 0.3828, 0.5825, 0.8858], ["Cl", "4f", 0.4718, 0.0827, 0.6011]], "relaxed_in": "r²SCAN+U+rVV10 (U = 1.7 eV on Mn)", "starting_structure": "a calculated one from the Alexandria database"}, "values": {"band_gap_eV": 0.43, "gap_type": "indirect", "valence_top_at": "zone-boundary point k = (0, 0, 0.5)", "conduction_bottom_at": "zone-boundary point k = (0.5, 0, −0.5)", "least_direct_gap_eV": 0.6, "least_direct_gap_at": "zone-boundary point k = (0.5, 0, −0.5)", "sizes_of_the_largest_moments_within_atomic_spheres_μB": {"Mn": 4.52}}, "ground_state": {"method": "r²SCAN+U+rVV10", "program": "dft", "energy_above_hull_meV_per_atom": 47, "band_gap_eV": 0.0, "magnetic_order": "ferromagnetic", "kind_of_order_is_decided_in_this_method": false}, "notes_on_the_results": {"notes": ["Both edges belong to the majority spin.", "The remaining notes are on the crystal's structure and ground state.", "The crystal's relaxation began in space group C2/m with 18 atoms in the primitive cell, and didn't keep that symmetry.", "The magnetic order is undecided, since the lowest states are too close to rank with confidence.", "The ground state's Fermi level lies about 0.3 eV below a gap of about 3.3 eV, with 2 holes between them for every 36 atoms.", "The crystal comes out as a metal with its U, which suits insulators: a U favours moments, and an order of charges or orbitals that would open a gap can be missed."]}, "run_times": {"this_property": ["HSE06 single point with band energies, 3 runs (36 atoms, 12 k-points, spin-polarised): from 61 s (bands at 6 k-points) to 96 s (bands at 5 k-points) on 32 vCPUs, summing to 3.8 min.", "PBEsol+U single point, 2 runs (36 atoms, 4 k-points, spin-polarised): 13 to 14 s each on 4 vCPUs (AMD EPYC).", "PBEsol+U search for the lowest filling of the orbitals (36 atoms, 4 k-points, spin-polarised, light settings): 71 s on 4 vCPUs (AMD EPYC).", "Together these used 2.1 vCPU-hours."]}}